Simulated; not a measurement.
{"material": "amorphous SiO₂/largely crystalline HfO₂ with an oxide layer of 50% Dy and 50% Nd", "family": "dipole layers between amorphous silica and largely crystalline hafnia", "design": {"dopant": "Dy", "codopant": "Nd", "share": 50}, "added_cations_1e14_per_cm2": {"Dy": 3.63, "Nd": 3.63}, "method": "Learned potentials made this structure. NEP89 quenched the two films, and PET-MAD relaxed them, and then, with every mass set to 25 u, melted the middle of the stack at 5000 K, held it at 3200 K for 4.5 ps, cooled it to 1400 K in 9 ps and then to 100 K, and relaxed it. r²SCAN in our DFT code at 500 eV (PAW, Γ point, dipole correction) then relaxed it for up to 12 steps, towards 0.12 eV/Å. Atoms tagged 0 stayed where the potentials put them, and those tagged 2 moved as one body. The undoped stacks' and crystalline oxides' values were calculated beforehand in our DFT code, with the same PAW files. A threshold shift is the vacuum step of a blank, which is the same stack with a layer of HfO₂, less this stack's. The learned potential is poor for open 4f shells, so it melted Y in place of Dy, and only the DFT relaxation tells the two apart. There Dy is trivalent, with its 4f electrons held in the core, so their levels are left out of the gap. The learned potential is poor for open 4f shells, so it melted La in place of Nd, and only the DFT relaxation tells the two apart. There Nd is trivalent, with its 4f electrons held in the core, so their levels are left out of the gap.", "check_against_measurements": "This method missed its check: for six elements, differences between mean shifts were 0.32 V off, where 0.25 was allowed and predicting no change gives 0.44. That supports a large change's direction, and not its size. The other quantities are unchecked. Measured with Dy alone, in other stacks: about −0.25 V from a 1 nm cap, of which an unknown share reached the interface (Van Elshocht et al., Journal of Vacuum Science and Technology B 27, 209, 2009). No measured shift was compared for Nd.", "limits": "There is no silicon channel, gate metal or fixed charge, and the layer was put at the interface by hand. The potentials have no explicit long-range electrostatics. PET-MAD's energies favour large dipoles more than r²SCAN's do, so it probably exaggerates differences between layers. The slab's free faces can set its gap. The melt's height is fixed by an assumed volume for each oxide, which the added thickness mostly repeats.", "note": "This is one small glass. Its step scatters from glass to glass by 0.6 to 1.2 V, depending on the layer, so only the mean of many is a prediction. A state's shares are as our DFT code divides it among the atoms, and another division would give other shares.", "caution": "Some of these results are doubtful; see the notes after them.", "zero_of_the_shifts": "The blank only adds HfO₂ to HfO₂, which should shift nothing, yet its vacuum step lies 0.26 ± 0.05 V from that of the stack with no layer, for an unknown cause. So the zero of these shifts is unsure by about that much, and those from the blank were mostly more negative than the measured ones.", "threshold_shift_of_all_cells_V": {"mean": -0.592, "standard_error": 0.069, "cells": 128, "mean_from_the_stack_with_no_layer": -0.327}, "r2SCAN": {"vacuum_step_hafnia_less_silica_eV": -1.141, "slab_gap_eV": 4.423, "highest_filled_state_shares": {"O": 0.95, "Si": 0.0, "Hf": 0.04, "Dy": 0.0, "Nd": 0.01}, "lowest_empty_state_shares": {"O": 0.38, "Si": 0.0, "Hf": 0.62, "Dy": 0.0, "Nd": 0.0}, "threshold_shift_V": -0.754, "largest_force_left_eV_per_angstrom": 0.072, "dopants": {"Dy": {"effective_coordination_number": 5.55, "oxygen_bond_angstrom": 2.275, "share_of_its_oxygens_on_Si": 0.39, "share_of_its_oxygens_on_Hf": 0.61}, "Nd": {"effective_coordination_number": 5.41, "oxygen_bond_angstrom": 2.384, "share_of_its_oxygens_on_Si": 0.32, "share_of_its_oxygens_on_Hf": 0.63}}, "Si_O_Si_bridges": 44, "oxygens_on_one_Si": 8, "O_O_bonds": 0}, "structure_from_the_learned_potentials": {"cell_angstrom": [10.5, 10.5, 29.0], "elements": "O O O O Si Si O Si Si Si Si O O Si O O O O Si O O O Si O O O Si Si O Si Si Si Si O O O O Si O O O Si O Si O O O O Si O O O O O O Si Si O Si O O O O O Si O O O O Si O O Hf O O O O O O O O O O O O O O Hf O Hf O Hf O O Hf O O O O O Hf Hf O Hf O O O O O Hf O Hf Hf Hf O Hf O Hf O Hf O O O O O O Hf Hf Hf O Hf O O O Hf Hf Hf O O O O Hf Hf O Dy Nd O O O Dy Dy O O O O O Nd O Dy O O O Nd Nd", "tags": "11100110101111110100100100100100010101110111101110000011010011101010010111211112112221122211221212112121222222211222121212121112221211212112111211111111111111111111", "positions_angstrom": [[9.441, 1.887, 11.651], [10.13, 1.414, 14.2], [1.451, 1.873, 12.445], [1.158, 9.436, 7.103], [10.282, 9.322, 7.909], [7.588, 5.18, 11.878], [3.577, 3.037, 11.896], [3.871, 9.848, 6.417], [0.016, 1.191, 12.687], [7.702, 5.45, 6.369], [3.81, 0.223, 9.33], [4.524, 7.256, 10.836], [1.18, 5.534, 10.902], [9.108, 6.203, 14.172], [2.79, 3.631, 14.614], [0.214, 10.149, 12.162], [6.388, 6.367, 6.17], [10.297, 7.734, 11.295], [8.786, 3.986, 8.762], [4.925, 8.612, 6.247], [10.258, 4.514, 9.007], [4.45, 1.598, 8.739], [5.206, 7.167, 6.93], [8.357, 9.527, 11.373], [5.641, 7.363, 8.495], [8.546, 9.056, 5.329], [4.572, 8.748, 11.52], [4.771, 2.083, 7.226], [7.656, 3.997, 5.634], [1.228, 4.519, 9.636], [1.164, 9.407, 5.491], [3.706, 4.853, 7.826], [9.131, 0.048, 5.732], [4.732, 5.027, 9.104], [3.899, 6.18, 6.89], [7.952, 3.241, 9.932], [9.299, 10.493, 7.362], [7.962, 2.395, 11.297], [4.457, 7.23, 14.978], [6.013, 9.037, 12.295], [9.624, 7.906, 7.449], [9.923, 9.272, 11.054], [3.395, 8.905, 12.569], [7.166, 10.201, 12.264], [4.718, 9.801, 10.278], [0.422, 7.996, 5.083], [2.685, 0.785, 10.365], [6.542, 5.75, 10.804], [5.386, 6.36, 9.796], [3.931, 3.467, 6.994], [6.352, 2.299, 7.093], [4.395, 0.877, 6.182], [0.125, 0.099, 5.026], [2.744, 9.601, 5.233], [7.351, 0.099, 13.818], [2.4, 2.159, 11.182], [9.46, 7.758, 5.813], [9.498, 5.32, 15.451], [7.792, 2.586, 6.44], [8.871, 6.288, 5.593], [7.48, 3.582, 12.348], [6.902, 1.178, 11.506], [9.036, 5.411, 11.167], [8.246, 1.367, 5.45], [3.911, 3.106, 13.51], [8.867, 2.793, 7.651], [1.622, 3.051, 10.097], [2.251, 5.004, 8.524], [7.91, 5.144, 7.974], [10.394, 6.182, 11.606], [3.472, 9.816, 8.005], [10.367, 9.536, 9.512], [1.765, 2.491, 18.66], [3.242, 7.64, 18.216], [1.445, 9.495, 23.971], [6.055, 7.926, 18.276], [0.362, 2.566, 20.068], [0.506, 4.22, 18.113], [8.344, 0.99, 18.376], [6.687, 5.997, 23.974], [3.115, 9.506, 20.104], [5.626, 2.518, 19.707], [1.759, 7.744, 22.155], [9.502, 9.5, 23.922], [9.499, 6.004, 23.929], [8.152, 4.17, 18.33], [0.631, 0.418, 18.632], [5.54, 0.747, 23.543], [4.29, 4.254, 21.961], [8.132, 6.0, 22.452], [5.715, 9.578, 20.152], [4.565, 7.828, 19.792], [4.289, 0.747, 21.956], [7.015, 4.249, 22.158], [7.023, 5.963, 18.393], [7.014, 0.748, 22.158], [3.119, 6.002, 20.278], [4.245, 6.007, 23.92], [8.34, 5.956, 20.33], [4.371, 1.586, 13.954], [5.543, 4.248, 23.546], [4.546, 0.762, 19.787], [7.013, 7.749, 22.161], [4.505, 4.25, 19.781], [1.762, 0.747, 22.154], [9.542, 0.748, 21.968], [9.501, 2.498, 23.923], [6.688, 9.499, 23.974], [1.76, 4.251, 22.149], [2.877, 9.496, 22.438], [4.246, 9.5, 23.911], [9.612, 0.932, 19.909], [2.146, 9.479, 17.984], [0.297, 0.746, 23.549], [9.541, 4.251, 21.969], [5.539, 7.748, 23.547], [3.052, 4.245, 18.267], [0.298, 4.247, 23.55], [8.96, 7.729, 14.662], [0.295, 7.746, 23.553], [0.389, 5.855, 20.042], [1.444, 5.993, 23.972], [8.67, 9.454, 20.136], [1.444, 2.5, 23.966], [5.846, 0.572, 18.064], [3.124, 2.519, 20.296], [6.778, 2.546, 17.802], [2.88, 5.998, 22.441], [8.13, 9.499, 22.45], [4.247, 2.499, 23.91], [9.568, 4.199, 19.777], [6.688, 2.498, 23.97], [3.168, 0.927, 18.246], [3.307, 9.758, 16.228], [8.132, 2.498, 22.449], [9.709, 7.508, 19.921], [2.879, 2.5, 22.436], [5.344, 2.577, 16.288], [8.412, 2.534, 20.414], [9.542, 7.745, 21.968], [7.915, 2.27, 16.095], [1.865, 6.015, 18.621], [7.15, 9.637, 18.556], [4.289, 7.747, 21.958], [10.054, 7.476, 16.602], [2.592, 8.311, 14.596], [8.022, 9.362, 16.72], [8.687, 7.24, 18.234], [5.624, 6.018, 19.942], [6.582, 2.223, 14.407], [0.854, 4.171, 15.832], [0.792, 9.232, 16.34], [5.663, 4.418, 18.024], [1.44, 2.177, 16.626], [6.71, 6.197, 16.352], [0.735, 7.956, 18.656], [4.669, 5.13, 15.945], [10.464, 6.011, 13.223], [3.491, 1.413, 16.008], [5.222, 4.021, 13.833], [1.525, 6.181, 16.496], [7.714, 5.935, 13.322], [6.572, 8.219, 15.238], [9.648, 0.623, 16.295]]}, "structure_after_r2SCAN": {"cell_angstrom": [10.5, 10.5, 29.0], "elements": "O O O O Si Si O Si Si Si Si O O Si O O O O Si O O O Si O O O Si Si O Si Si Si Si O O O O Si O O O Si O Si O O O O Si O O O O O O Si Si O Si O O O O O Si O O O O Si O O Hf O O O O O O O O O O O O O O Hf O Hf O Hf O O Hf O O O O O Hf Hf O Hf O O O O O Hf O Hf Hf Hf O Hf O Hf O Hf O O O O O O Hf Hf Hf O Hf O O O Hf Hf Hf O O O O Hf Hf O Dy Nd O O O Dy Dy O O O O O Nd O Dy O O O Nd Nd", "tags": "11100110101111110100100100100100010101110111101110000011010011101010010111211112112221122211221212112121222222211222121212121112221211212112111211111111111111111111", "positions_angstrom": [[9.518, 1.814, 11.279], [9.857, 1.55, 13.878], [1.448, 1.906, 12.365], [1.158, 9.436, 7.103], [10.282, 9.322, 7.909], [7.585, 5.105, 11.841], [3.544, 3.15, 11.644], [3.871, 9.848, 6.417], [-0.013, 1.22, 12.477], [7.702, 5.45, 6.369], [3.83, 0.212, 9.321], [4.512, 7.22, 10.813], [1.172, 5.409, 10.942], [9.012, 6.267, 14.146], [2.964, 3.89, 14.329], [0.23, 10.146, 12.108], [6.388, 6.367, 6.17], [10.387, 7.679, 11.348], [8.786, 3.986, 8.762], [4.925, 8.612, 6.247], [10.249, 4.535, 8.98], [4.45, 1.598, 8.739], [5.206, 7.167, 6.93], [8.371, 9.424, 11.372], [5.641, 7.363, 8.495], [8.546, 9.056, 5.329], [4.554, 8.723, 11.467], [4.771, 2.083, 7.226], [7.656, 3.997, 5.634], [1.217, 4.477, 9.607], [1.164, 9.407, 5.491], [3.706, 4.853, 7.826], [9.131, 0.048, 5.732], [4.744, 5.011, 9.083], [3.899, 6.18, 6.89], [7.854, 3.261, 9.855], [9.299, 10.493, 7.362], [8.003, 2.322, 11.142], [4.595, 7.423, 14.807], [5.997, 8.988, 12.247], [9.624, 7.906, 7.449], [9.946, 9.198, 11.06], [3.328, 8.93, 12.439], [7.154, 10.145, 12.184], [4.758, 9.782, 10.234], [0.422, 7.996, 5.083], [2.696, 0.75, 10.349], [6.535, 5.701, 10.786], [5.393, 6.337, 9.784], [3.931, 3.467, 6.994], [6.352, 2.299, 7.093], [4.395, 0.877, 6.182], [0.125, 0.099, 5.026], [2.744, 9.601, 5.233], [7.242, 0.099, 13.732], [2.383, 2.161, 11.074], [9.46, 7.758, 5.813], [9.523, 5.642, 15.524], [7.792, 2.586, 6.44], [8.871, 6.288, 5.593], [7.619, 3.478, 12.266], [6.955, 1.107, 11.384], [9.018, 5.414, 11.117], [8.246, 1.367, 5.45], [4.031, 3.305, 13.202], [8.867, 2.793, 7.651], [1.557, 2.961, 9.951], [2.251, 5.004, 8.524], [7.91, 5.144, 7.974], [10.394, 6.11, 11.622], [3.472, 9.816, 8.005], [10.359, 9.473, 9.514], [1.882, 2.901, 18.301], [3.343, 8.025, 17.871], [1.566, 9.863, 23.609], [6.175, 8.315, 17.811], [0.485, 2.951, 19.7], [0.656, 4.639, 17.77], [8.466, 1.346, 18.057], [6.808, 6.364, 23.612], [3.236, 9.892, 19.738], [5.736, 2.874, 19.387], [1.88, 8.112, 21.792], [9.623, 9.867, 23.559], [9.62, 6.372, 23.566], [8.267, 4.504, 18.019], [0.747, 0.792, 18.296], [5.661, 1.115, 23.18], [4.41, 4.622, 21.599], [8.252, 6.368, 22.09], [5.846, 9.905, 19.795], [4.699, 8.185, 19.404], [4.41, 1.115, 21.594], [7.136, 4.617, 21.796], [7.159, 6.278, 18.025], [7.135, 1.116, 21.796], [3.234, 6.355, 19.893], [4.366, 6.375, 23.557], [8.465, 6.311, 19.984], [4.465, 1.786, 13.665], [5.664, 4.616, 23.184], [4.678, 1.12, 19.431], [7.134, 8.116, 21.798], [4.606, 4.614, 19.403], [1.883, 1.115, 21.792], [9.662, 1.116, 21.606], [9.622, 2.866, 23.561], [6.809, 9.866, 23.612], [1.881, 4.618, 21.786], [2.998, 9.864, 22.076], [4.367, 9.867, 23.549], [9.74, 1.311, 19.576], [2.262, 9.869, 17.682], [0.418, 1.114, 23.187], [9.662, 4.618, 21.607], [5.66, 8.116, 23.184], [3.178, 4.627, 17.845], [0.418, 4.615, 23.188], [8.851, 7.857, 14.335], [0.416, 8.113, 23.19], [0.521, 6.244, 19.69], [1.564, 6.361, 23.61], [8.792, 9.821, 19.798], [1.565, 2.868, 23.603], [5.986, 0.906, 17.742], [3.234, 2.917, 19.926], [6.897, 2.873, 17.484], [3.001, 6.366, 22.079], [8.25, 9.866, 22.088], [4.368, 2.867, 23.548], [9.698, 4.582, 19.432], [6.809, 2.866, 23.608], [3.281, 1.331, 17.9], [3.456, 10.1, 15.962], [8.252, 2.866, 22.086], [9.83, 7.87, 19.574], [3.0, 2.868, 22.074], [5.438, 2.841, 15.972], [8.541, 2.902, 20.058], [9.663, 8.113, 21.606], [8.015, 2.579, 15.808], [1.971, 6.415, 18.248], [7.311, 9.988, 18.231], [4.41, 8.114, 21.596], [10.041, 7.985, 16.244], [2.696, 8.481, 14.558], [8.324, 9.678, 16.45], [8.789, 7.584, 17.918], [5.74, 6.398, 19.543], [6.692, 2.306, 14.15], [0.974, 4.624, 15.498], [0.913, 9.655, 15.987], [5.782, 4.732, 17.671], [1.448, 2.548, 16.271], [6.894, 6.43, 16.014], [0.836, 8.357, 18.303], [4.911, 5.295, 15.532], [10.4, 5.882, 13.241], [3.529, 1.759, 15.672], [5.37, 4.191, 13.44], [1.637, 6.643, 16.082], [7.692, 5.785, 13.311], [6.594, 8.514, 15.133], [9.831, 1.034, 16.082]]}, "notes_on_the_results": {"known_limit": "Where our DFT code holds a lanthanide's 4f shell in the core, it uses pslibrary's PAW files with an added f projector. That projector was set by agreement with VASP, so a repeat in VASP isn't wholly independent. "}, "run_times": ["melt and quench of 2 cells with the learned potential PET-MAD, 64 runs (164 atoms): 3,372 to 6,911 s each on 4 vCPUs (AMD EPYC).", "r²SCAN relaxation in our DFT code, 128 runs (164 atoms): 130 to 1,704 s each on 16 vCPUs (AMD EPYC, Intel Xeon).", "HSE06 single point in our DFT code, 4 runs (164 atoms): 450 to 790 s each on 16 vCPUs (AMD EPYC)."]}